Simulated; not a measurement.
{"formula": "Ir5GaAl4", "space_group": "P4/mmm", "property": "Mössbauer parameters", "of": {"nucleus": "193Ir"}, "method": {"name": "r²SCAN", "program": "dft", "known_error": "These runs use's own PAW data, which differ from the ground state's."}, "notes": ["Spin–orbit coupling is left out, which can move the gradients at and beside Ir. In our tests it moved some heavy elements' by next to nothing, and Bi's in Bi₂Se₃ by over half."], "caution": "Some of these results are doubtful; see the notes after them.", "structure": {"cell": {"a": 2.999, "c": 15.003}, "sites": [["Ir", "1a", 0, 0, 0], ["Ir", "2g", 0, 0, 0.1993], ["Ir", "2g", 0, 0, 0.3986], ["Ga", "1d", 0.5, 0.5, 0.5], ["Al", "2h", 0.5, 0.5, 0.0997], ["Al", "2h", 0.5, 0.5, 0.2989]], "relaxed_in": "r²SCAN", "starting_structure": "a calculated one from the Alexandria database"}, "values": {"sites": {"Ir1": {"isomer_shift_mm_per_s": -0.55, "quadrupole_splitting_mm_per_s": -0.11, "Vzz_1e21_V_per_m2": -0.7, "asymmetry": 0, "Vzz_axis": "along c"}, "Ir2": {"isomer_shift_mm_per_s": -0.54, "quadrupole_splitting_mm_per_s": 0.01}, "Ir3": {"isomer_shift_mm_per_s": -0.9, "quadrupole_splitting_mm_per_s": 0.05, "Vzz_1e21_V_per_m2": 0.32, "asymmetry": 0, "Vzz_axis": "along c"}}, "mean_isomer_shift_mm_per_s": -0.68}, "ground_state": {"method": "r²SCAN", "program": "dft", "energy_above_hull_meV_per_atom": 5, "magnetic_order": "none"}, "notes_on_the_results": {"notes": ["The parameters are for atoms at rest. Velocities are for the γ ray of 73 keV. The splitting has the sign of eQVzz, for the ground level's tabulated quadrupole moment Q of +751 mb (Stone, IAEA, INDC(NDS)-0833, 2021). A site's number counts its element's sites in the structure's order.", "At Ir1, a coarser mesh of k-points changes the quadrupole splitting by 0.01 mm/s.", "At Ir2, a coarser mesh of k-points changes the quadrupole splitting by 0.01 mm/s.", "So its gradient, in 10²¹ V/m², isn't given as a value: Vzz = +0.079 along c and η = 0.", "At Ir3, a coarser mesh of k-points changes the quadrupole splitting by 0.01 mm/s.", "By Löwdin's projections in the DFT code, Ir1's d orbitals hold 8.20 electrons, and dxy + dx²−y² − (dxz + dyz)/2 − dz² is 0.00, with z along the axis of Vzz; Ir2's d orbitals hold 8.20 electrons, and dxy + dx²−y² − (dxz + dyz)/2 − dz² is 0.00, with z along the axis of Vzz; Ir3's d orbitals hold 8.18 electrons, and dxy + dx²−y² − (dxz + dyz)/2 − dz² is 0.00, with z along the axis of Vzz. These counts move charge from anions to cations, so they compare only between sites with like neighbours, and to about 0.03 electron. A positive imbalance makes Vzz more positive, but uneven p orbitals, which aren't counted, often outweigh it.", "The isomer shift is against Ir metal, from the density at the nucleus by a straight line that is fitted to the measured shifts of 7 sites. So few sites make the known error itself unsure, and five of them are complex ions, which we calculated in salts of our own choice."]}, "run_times": {"this_property": ["r²SCAN single point with electric field gradients (10 atoms, 2,888 k-points): 1.9 min on 4 vCPUs (Intel Xeon).", "r²SCAN single point with electric field gradients on a coarser k-mesh as a check (10 atoms, 1,350 k-points): 51 s on 4 vCPUs (Intel Xeon).", "r²SCAN single point (10 atoms, 676 k-points): 20 s on 4 vCPUs (AMD EPYC).", "Together these used 12 vCPU-minutes."]}}